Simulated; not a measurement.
{"formula": "MgTe", "space_group": "Fm-3m", "property": "relaxed structure and formation energy", "method": {"name": "r²SCAN+rVV10", "program": "dft", "known_error": "On compounds with a large volume per atom in our tests, it missed measured formation enthalpies by 0.06 eV per atom and volumes by 1.7% on average. Its competing phases and elements may have used one too. Put on one zero, their energies agreed within 0.13 meV per atom in nine of ten, but about one magnetic run in fifty ended in another state."}, "notes": ["A learned potential took the relaxation's first steps, and DFT finished it. No distortion of lower symmetry was looked for, except any that an order of spins or orbitals brings, so the crystal may be unstable against one.", "The values with spin–orbit coupling rest on a further run, with no atom moved. All the others leave it out.", "The hull is built from a list of measured and predicted phases of these elements, in the same method. Most of those were relaxed by a learned potential and then loosely by DFT, which in a few left the potential's cell as it was.", "The formation energy is relative to hcp Mg and trigonal Te.", "Without spin–orbit coupling, a narrow gap in r²SCAN+rVV10 of a compound of Sb, Te, Hg or Tl can be too wide as well as too narrow.", "With spin–orbit coupling a gap in r²SCAN+rVV10 is usually too narrow, so it needn't be nearer the real one than the gap without."], "structure": {"cell": {"a": 5.926}, "sites": [["Mg", "4a", 0, 0, 0], ["Te", "4b", 0.5, 0.5, 0.5]], "relaxed_in": "r²SCAN+rVV10", "before_relaxation": {"source": "a calculated one from the Materials Project", "space_group": "Fm-3m", "cell": {"a": 5.945}, "sites": [["Mg", "4a", 0, 0, 0], ["Te", "4b", 0.5, 0.5, 0.5]]}}, "values": {"formation_energy_eV_per_atom": -0.993, "energy_above_hull_meV_per_atom": 36, "cohesive_energy_eV_per_atom": 3.15, "band_gap_eV": 0.98, "gap_is_direct": false, "least_direct_gap_eV": 2.88, "density_g_per_cm3": 4.85, "volume_Å3_per_atom": 26.01, "magnetic_order": "none", "formation_energy_with_spin_orbit_eV_per_atom": -0.984, "band_gap_with_spin_orbit_eV": 0.69, "least_direct_gap_with_spin_orbit_eV": 2.67, "dimensions_of_bonding": 3, "is_polar": false, "nearest_neighbours_Å": {"Mg–Te": 2.96}, "neighbours": {"Mg": "6 Te at 2.96 Å [MgTe₆ octahedron]", "Te": "6 Mg at 2.96 Å"}, "lowest_mixture_of_other_formulas": [{"formula": "MgTe2", "space_group": "Pa-3", "share_of_atoms": 0.75, "formation_energy_eV_per_atom": -0.716, "structure_is_from": "the Materials Project"}, {"formula": "Mg", "share_of_atoms": 0.25}], "energy_above_that_mixture_meV_per_atom": -457}, "measured": ["Measured on MgTe (phase not stated): band gap 3.49 eV.", "Measured on MgTe (zincblende, F-43m): band gap 3.4 eV (direct, low temperature).", "Measured on MgTe (F-43m): band gap 3.5 eV (quoted in the Experimental column of Table 1).", "Measured on MgTe (phase not stated): cohesive energy 571 kJ/mol (heats of formation).", "Measured on MgTe (phase not stated): cohesive energy 2.86 eV per atom (heats of formation).", "Measured on MgTe (wurtzite, P63mc): density 3.85 g/cm³.", "Measured on MgTe (hexagonal, P63mc): density 3.86 g/cm³.", "Measured on MgTe (wurtzite, P63mc): formation enthalpy -209.2 kJ/mol (298 K).", "Measured on MgTe (P63mc): formation enthalpy -208 kJ/mol, or -1.08 eV/atom (powder, tabulated experimental enthalpy).", "Measured on MgTe (phase not stated): formation enthalpy -50 kcal/mol, or -1.08 eV/atom (298 K).", "Measured on MgTe (P63mc): volume 33.00 Å³/atom (diffraction).", "Measured on MgTe (P63mc): volume 32.42 Å³/atom (diffraction)."], "notes_on_the_results": {"notes": ["Through its 6 Te, Mg shares edges with 12 Mg, and corners with 6 Mg (Mg–Te–Mg 180°).", "The crystal lies 36 meV per atom above another structure of this formula, a measured one (COD 1538744) in space group P6_3mc. That structure has a formation energy of −1.029 eV per atom and 33.2 Å³ per atom, and is listed with 4 atoms in its primitive cell. On its own mesh of k-points, that structure's gap is 3.2 eV in r²SCAN+rVV10.", "No moments survive from a start with parallel spins.", "The band gap is indirect, from Γ to X. The least direct gap lies at X."]}, "run_times": {"relaxation_and_ground_state": ["The learned potential PET-MAD, first guess at the structure, which DFT may not use (2 atoms): 14 s on 4 vCPUs (AMD EPYC).", "r²SCAN+rVV10 single point, 3 runs (2 atoms): from 4 s (9×9×9 k-mesh) to 6 s (6×6×6 k-mesh, spin-polarised) on 4 vCPUs (AMD EPYC), summing to 15 s.", "r²SCAN+rVV10 relaxation (2 atoms, 7×7×7 k-mesh, 4 steps): 7 s on 4 vCPUs (AMD EPYC).", "r²SCAN+rVV10 single point with band energies, 2 runs (2 atoms, 6×6×6 k-mesh): 5 s (bands at 15 k-points) and 7 s (bands at 46 k-points) on 4 vCPUs (AMD EPYC).", "r²SCAN+rVV10+SOC single point with band energies, 2 runs (2 atoms, 5×5×5 k-mesh): 6 s (bands at 8 k-points) and 7 s (with a search for the band edges over many further k-points) on 4 vCPUs (AMD EPYC).", "Together these used 4.1 vCPU-minutes."]}}